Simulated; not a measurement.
{"formula": "C8H17N3O4S2", "space_group": "P2_1", "property": "refractive index and optical absorption", "method": {"name": "r²SCAN+rVV10 by independent particles, moved to HSE06's gap, without excitons, local fields, phonons or spin–orbit coupling", "program": "dft", "known_error": "In our tests on three crystals of molecules or rare-gas atoms the refractive index was 6 to 9% too high, partly because their relaxed cells are denser than the measured ones."}, "notes": ["The onsets rest on HSE06's gap, which is too narrow in such crystals, and leave out excitons, which lower a real edge and so take back much of that error, or reverse it. In our two tests, that gap lay 0.3 and 0.4 eV above the measured edge of absorption.", "Coordinates of k are in the reciprocal axes of the conventional cell.", "The remaining notes are on the crystal's structure and ground state.", "In a crystal of molecules, the gap in r²SCAN+rVV10 was typically 35 to 45% narrower than by G₀W₀ in our tests."], "structure": {"cell": {"a": 5.944, "b": 13.812, "c": 7.747, "beta": 106.34}, "sites": [["C", "2a", 0.0695, 0, 0.2561], ["C", "2a", 0.0895, 0.4592, 0.6398], ["C", "2a", 0.0996, 0.1989, 0.8953], ["C", "2a", 0.124, 0.3997, 0.1946], ["C", "2a", 0.1695, 0.4519, 0.059], ["C", "2a", 0.1962, 0.9015, 0.0328], ["C", "2a", 0.237, 0.8185, 0.7617], ["C", "2a", 0.4034, 0.6328, 0.4824], ["H", "2a", -0.0241, 0.1501, 0.9311], ["H", "2a", 0.0414, 0.0776, 0.2324], ["H", "2a", 0.0197, 0.2322, 0.7652], ["H", "2a", 0.0449, 0.494, 0.5082], ["H", "2a", 0.0641, 0.3813, 0.6202], ["H", "2a", 0.1185, 0.7714, 0.6658], ["H", "2a", 0.1596, 0.2542, 0.9982], ["H", "2a", 0.2529, 0.9884, 0.3281], ["H", "2a", 0.2333, 0.3806, 0.3265], ["H", "2a", 0.2735, 0.4739, 0.7081], ["H", "2a", 0.2146, 0.6375, 0.4232], ["H", "2a", 0.3115, 0.8718, 0.6899], ["H", "2a", 0.3255, 0.4886, 0.0492], ["H", "2a", 0.37, 0.8865, 0.1171], ["H", "2a", 0.3738, 0.776, 0.8529], ["H", "2a", 0.4481, 0.6405, 0.6283], ["H", "2a", 0.4706, 0.5647, 0.4458], ["O", "2a", 0.2098, 0.2228, 0.5049], ["O", "2a", 0.2717, 0.0519, 0.7611], ["O", "2a", 0.424, 0.8173, 0.4168], ["O", "2a", 0.477, 0.1072, 0.0663], ["N", "2a", 0.0335, 0.9523, 0.0811], ["N", "2a", 0.1045, 0.8686, 0.8665], ["N", "2a", 0.4913, 0.7088, 0.1861], ["S", "2a", 0.3497, 0.1331, 0.8826], ["S", "2a", 0.4575, 0.2275, 0.6024]], "relaxed_in": "r²SCAN+rVV10", "starting_structure": "a measured one from the Crystallography Open Database"}, "values": {"refractive_index_at_long_wavelengths": 1.63, "electronic_permittivity": 2.65, "refractive_index_at_589_nm": 1.64, "refractive_index_at_589_nm_by_polarisation": {"along b": 1.61, "at 3° from a": 1.65, "nearly perpendicular to the ab plane": 1.67}, "birefringence_at_long_wavelengths": 0.063, "birefringence_at_589_nm": 0.068, "abbe_number": 53, "onset_of_direct_absorption_at_1_per_μm_eV": 6.26, "onset_above_band_gap_eV": 0.0, "onset_of_direct_absorption_at_10_per_μm_eV": 6.28, "direct_absorption_at_589_nm_per_μm": 0, "efficiency_of_an_ideal_solar_cell_0.5_μm_thick_by_direct_absorption_percent": 0.0}, "ground_state": {"method": "r²SCAN+rVV10", "program": "dft", "energy_above_hull_meV_per_atom": 205, "magnetic_order": "none"}, "notes_on_the_results": {"notes": ["Every transition is moved up by 1.05 eV, which makes the least direct gap 6.26 eV, as in HSE06. That is also its band gap.", "The transition across r²SCAN+rVV10's least direct gap, at the zone-boundary point k = (0.5, 0, −0.5), is weak: its Kane energy 2|p|²/m is 0.59 eV, as a mean over polarisations. Several states lie at each end, and the Kane energy is summed over those at one end. The first transition at that point whose mean Kane energy is 1 eV or more lies 0.57 eV higher. But absorption is strong just above that gap, so the transition across the least direct gap doesn't describe the edge.", "The polarisations' onsets lie close together: their spread, from where one reaches 1 per μm to where all do, is 0.03 eV.", "Up to 13 eV, the mean ε₂, smoothed by 0.1 eV, has peaks of 1.3 at 6.6 eV, 1.9 at 7.1 eV and 2.4 at 10.7 eV.", "The remaining notes are on the crystal's structure and ground state.", "Its volume ends 5% smaller than in the measured structure from which it began. The calculation leaves out thermal and zero-point expansion."]}, "run_times": {"this_property": ["HSE06 single point with band energies (68 atoms, 12 k-points, bands at 6 k-points): 38 s on 32 vCPUs (Intel Xeon).", "r²SCAN+rVV10 single point with independent-particle optics (68 atoms, 24 k-points, 12-point k-mesh for the optics, 255 bands, k·p interpolation between the k-points): 93 s on 16 vCPUs (Intel Xeon).", "r²SCAN+rVV10 single point with independent-particle optics (68 atoms, 24 k-points, 1 k-point for the optics, 106 empty bands): 37 s on 16 vCPUs (Intel Xeon).", "Together these used 55 vCPU-minutes."]}}